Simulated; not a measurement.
{"formula": "Ba2YNbO6", "space_group": "I4/m", "property": "lattice thermal conductivity", "of": {"temperature_K": 300}, "method": {"name": "the phonons' Boltzmann equation with three-phonon, four-phonon and isotope scattering, and wave-like tunnelling between branches, on forces from r²SCAN", "program": "The DFT code, phono3py 4.13 and FourPhonon 1.3, with our own scripts for the force constants", "known_error": "In our test of r²SCAN near 300 K on 7 crystals with such strongly damped phonons, it was typically a factor of 1.4 from the measured value, and mostly too low."}, "notes": ["The conductivity is a mean over directions, for the perfect lattice as it is at 0 K, whether or not that survives to this temperature.", "The force constants were fitted to the forces in 128 randomly displaced supercells, with Born charges found by perturbation theory with r²SCAN.", "The strongest bonds set the cubic forces' share, which says little of a loosely held atom.", "The carriers' medians are weighted by the heat that each mode carries, and that of the free path needn't be the product of the other two. These medians follow whichever modes still carry the heat, so more scattering can raise them.", "Branches are counted from the lowest at each wavevector.", "The phonons' mesh has 810 wavevectors, and a listed mode's share of the heat is that of all its equivalent wavevectors together. The modes nearest Γ also stand for the longer waves that the mesh misses, so their shares, and those of the lowest frequencies, depend on the mesh. The four-phonon rates are sampled at random, so the lifetime and share of a mode that is scattered mostly that way can be far off.", "Tunnelling between branches is in the conductivity, and is left out of the shares of the heat and of the medians.", "An element's sites are numbered in the order in which the structure lists them.", "Wavevectors q are in the reciprocal axes of the conventional cell.", "The remaining notes are on the crystal's structure and ground state.", "In a wide-gap oxide of Ti, V, Nb, Ta, Mo or W, the gap in r²SCAN is typically 0 to 15% below the measured edge of absorption, by our tests."], "caution": "Some of these results are doubtful; see the notes after them.", "values": {"conductivity_W_per_m_K": 1.8, "conductivity_by_axis_W_per_m_K": {"a": 1.8, "b": 1.8, "c": 1.9}, "isotopically_pure_conductivity_W_per_m_K": 1.8, "conductivity_in_100_nm_grains_W_per_m_K": 1.8, "conductivity_by_axis_within_one_100_nm_grain_W_per_m_K": {"a": 1.7, "b": 1.7, "c": 1.9}, "frequency_below_which_heat_is_carried_in_100_nm_grains_cm-1": {"50%": 140, "90%": 309}, "percent_of_heat_by_the_lowest_three_branches_in_100_nm_grains": 23, "lattice_thermal_diffusivity_mm2_per_s": 0.8, "isochoric_heat_capacity_MJ_per_m3_K": 2.29, "heat_carriers": {"median_free_path_nm": 1.6, "median_speed_km_per_s": 2.4, "median_lifetime_ps": 0.66, "percent_of_heat_capacity_that_carries_half_the_heat": 11}, "frequency_below_which_heat_is_carried_cm-1": {"50%": 138, "90%": 305}, "percent_of_heat_by_frequency_cm-1": {"0 to 50": 14, "50 to 100": 20, "100 to 150": 24, "150 to 200": 15, "200 to 250": 14, "250 to 300": 3, "300 to 350": 5, "350 to 400": 2, "over 400": 4}, "percent_of_heat_by_branch": {"1": 9, "2": 13, "3": 3, "4": 2, "5": 5, "6": 2, "7 to 30": 66}, "modes_that_carry_the_most_heat": [{"branch": 2, "at": "q = (1/9, 0, 0)", "equivalent_wavevectors": 4, "frequency_cm-1": 24, "speed_km_per_s": 3.7, "lifetime_ps": 9.6, "percent_of_heat": 2.3}, {"branch": 5, "at": "q = (1/9, 0, 0)", "equivalent_wavevectors": 4, "frequency_cm-1": 38, "speed_km_per_s": 6.0, "lifetime_ps": 3.0, "percent_of_heat": 1.9}, {"branch": 1, "at": "q = (1/9, 0, 1/5)", "equivalent_wavevectors": 8, "frequency_cm-1": 33, "speed_km_per_s": 3.1, "lifetime_ps": 3.7, "percent_of_heat": 1.3}, {"branch": 2, "at": "q = (1/9, 1/9, 0)", "equivalent_wavevectors": 4, "frequency_cm-1": 29, "speed_km_per_s": 3.1, "lifetime_ps": 7.5, "percent_of_heat": 1.1}, {"branch": 4, "at": "q = (1/9, 1/9, 0)", "equivalent_wavevectors": 4, "frequency_cm-1": 55, "speed_km_per_s": 5.7, "lifetime_ps": 1.5, "percent_of_heat": 0.7}, {"branch": 1, "at": "q = (1/9, 1/9, 1/5)", "equivalent_wavevectors": 8, "frequency_cm-1": 37, "speed_km_per_s": 2.9, "lifetime_ps": 2.3, "percent_of_heat": 0.6}, {"branch": 2, "at": "q = (1/9, 0, 1/5)", "equivalent_wavevectors": 8, "frequency_cm-1": 34, "speed_km_per_s": 3.1, "lifetime_ps": 1.8, "percent_of_heat": 0.6}, {"branch": 2, "at": "q = (1/9, 1/9, 1/5)", "equivalent_wavevectors": 8, "frequency_cm-1": 42, "speed_km_per_s": 2.9, "lifetime_ps": 2.2, "percent_of_heat": 0.6}], "heat_capacity_weighted_anharmonic_linewidth_percent_of_frequency": 5.3, "cubic_forces_at_classical_thermal_displacements_percent_of_harmonic": 14, "four_phonon_percent_of_heat_carrying_phonons_scattering": 22, "tunnelling_percent_of_conductivity": 27}, "structure": {"cell": {"a": 5.964, "c": 8.486}, "sites": [["Ba", "4d", 0, 0.5, 0.25], ["Y", "2a", 0, 0, 0], ["Nb", "2b", 0, 0, 0.5], ["O", "4e", 0, 0, 0.2643], ["O", "8h", 0.2375, 0.2917, 0]], "relaxed_in": "r²SCAN", "starting_structure": "a guess, made by putting other elements into another crystal's structure, and relaxing or resizing it with learned potentials"}, "ground_state": {"method": "r²SCAN", "program": "dft", "energy_above_hull_meV_per_atom": 0, "magnetic_order": "none"}, "notes_on_the_results": {"notes": ["The conductivity would be 27% higher without four-phonon scattering, and 4% lower in the relaxation-time approximation.", "Our own correction for the longest sound waves, which phono3py's mesh samples poorly, gives 3% of the conductivity.", "The grains' walls are taken to scatter every phonon. The conductivity in grains includes 0.49 W/(m K) of tunnelling, which was calculated again with the walls' scattering added to the modes' widths. The values by axis within one grain include tunnelling.", "Tunnelling isn't calculated again for the mean values without four-phonon scattering and with one isotope of each element, but is held at 0.49 W/(m K).", "By the fitted force constants, the lowest optical mode at Γ is 18 cm⁻¹, with 98% of its kinetic energy on O (52% on O1 and 46% on O2); and the lowest mode of the waves that double the cell, at q = (1/2, 1/2, 0), is 59 cm⁻¹, with 61% of its kinetic energy on O (31% on O1 and 31% on O2) and 39% on Ba. Under 40 cm⁻¹ the fit can be off by tens of cm⁻¹, and can hide a weak instability. A mode can be low because its atoms are heavy, so these shares needn't show which atom is held most loosely.", "At 300 K its phonons are strongly damped. Heat then also shifts their frequencies, which is left out, and can change the value by a third or more.", "A separate calculation of its harmonic spectrum, by frozen waves, found no imaginary mode at its own wavevectors."]}, "run_times": {"this_property": ["Drawing of randomly displaced supercells: 1 s on 4 vCPUs (AMD EPYC).", "r²SCAN single point, 116 runs: from 6 s (30 atoms, 4 k-points) to 19 s (40 atoms, 2×2×2 k-mesh) on 4 vCPUs (AMD EPYC), summing to 23 min.", "r²SCAN single point, 16 runs (50 atoms): from 5 s (9 k-points) to 11 s (2×2×2 k-mesh) on 16 vCPUs (AMD EPYC), summing to 2.3 min.", "r²SCAN DFPT permittivity and Born charges with their ground state (10 atoms, 4×4×4 k-mesh, further k-points of its own for the field's response): 11 s on 16 vCPUs (AMD EPYC).", "phono3py and FourPhonon, phonon Boltzmann transport with three-phonon scattering and randomly sampled four-phonon processes, after a fit of force constants to given forces (10 atoms, 810 three-phonon q-points): 2.9 min on 16 vCPUs (Intel Xeon).", "Together these used 3.0 vCPU-hours."]}}